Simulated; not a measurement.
{"series": "A molecule breaks one of a surface atom's bonds (the etchant: HCl; the surface: α-cristobalite SiO₂(101) with 4.9 Cl per nm²; the site: 1; the bond: to *O (a back bond); the atom's end groups: Cl₃; the atom's bonds to the solid: 1; the earlier steps: 2 × HCl)", "what_changes": "the proton's relay", "about": "These values are gathered from the members' own records, and the series may have further members that aren't given here. A pair of members is compared in the methods that have both. The methods disagree on it if two put it in opposite orders, each by more than any stated margin, and it's otherwise too close to tell if one is within that margin. Signs are counted likewise. A percentage is null where the mean size is within the margin. Agreement between methods doesn't show that they're right.", "quantities": [{"quantity": "the barrier from the lowest earlier minimum on the surface to the saddle, in eV", "methods_and_checks": ["Plane-wave PAW DFT on slabs in VASP 6.6.1, with no zero-point terms. A learned potential proposed the structures, r²SCAN+rVV10 converged them, and any other method is a single point on those. Where 17 saddles from the same search were set against experiments, mostly for small molecules on silicon and metals, r²SCAN+rVV10's energy from the gas was off by 0.38 eV on average (70% of their mean size), and too low in 16. Against seven measured activation energies of eliminations from silanes, halodisilanes and germanes in the gas, r²SCAN+rVV10 with zero-point terms was off by 0.18 eV on average (8%), and missed our mark on the changes between like reactions (0.28 eV off, or about 100% of their mean size). On those molecules ωB97M-V (7%) and CCSD(T) (5%) met our marks. The highest step of one atom's removal didn't predict the measured activation energies of eight whole etches of Si and SiO₂, and missed our mark. Three of those, all by halogens or their atoms, had a stage for which no path to a stable product was found, and the other five were off by 0.8 eV on average (about 80%). These checks, and any counts of repeated searches, are from calculations in our DFT code, another code. The quickest 26 of 28 steps that were searched afresh in both codes had the same sort of outcome, though in one a search found only a part of the path. Their r²SCAN+rVV10 barriers and other energies differed by a mean 0.018 eV (under 2%), and by at most 0.05 eV but for two reaction energies (0.13 and 0.28 eV), whose searches probably found different products. The other 2 weren't compared. RPBE has no dispersion term, so can put a state that dispersion binds, as it does a large adsorbed molecule, far too high. The methods' agreement is therefore also counted without it. A value “on a cluster” is a hybrid's on the slab, corrected to the named method on a cluster that is cut from it, and so isn't independent of that hybrid's."], "members": [{"member": "H₂O", "r²SCAN+rVV10": 1.56, "CCSD(T) on a cluster": 1.81, "HSE06-D3(BJ)": 1.64, "rev-vdW-DF2": 1.5, "RPBE": 2.08, "ωB97M-V on a cluster": 1.64}, {"member": "none", "r²SCAN+rVV10": 1.47, "CCSD(T) on a cluster": 1.7, "HSE06-D3(BJ)": 1.47, "rev-vdW-DF2": 1.41, "RPBE": 2.01, "ωB97M-V on a cluster": 1.57}], "agreement": {"margin": 0.03, "all methods but CCSD(T) on a cluster and RPBE and ωB97M-V on a cluster": {"on_each_member's_sign": {"agree": 2, "disagree": 0}, "on_each_pair's_order": {"agree": 1, "disagree": 0}}, "all methods": {"on_each_member's_sign": {"agree": 2, "disagree": 0}, "on_each_pair's_order": {"agree": 1, "disagree": 0}}, "HSE06-D3(BJ) against r²SCAN+rVV10": {"on_each_member's_sign": {"agree": 2, "disagree": 0}, "on_each_pair's_order": {"agree": 1, "disagree": 0}, "mean_difference": 0.04, "mean_absolute_difference_as_percent_of_the_mean_size": 2.6, "mean_absolute_difference_in_changes_between_members_as_percent_of_their_mean_size": 88.9}, "rev-vdW-DF2 against r²SCAN+rVV10": {"on_each_member's_sign": {"agree": 2, "disagree": 0}, "on_each_pair's_order": {"agree": 1, "disagree": 0}, "mean_difference": -0.06, "mean_absolute_difference_as_percent_of_the_mean_size": 4.0, "mean_absolute_difference_in_changes_between_members_as_percent_of_their_mean_size": 0.0}, "CCSD(T) on a cluster against r²SCAN+rVV10": {"on_each_member's_sign": {"agree": 2, "disagree": 0}, "on_each_pair's_order": {"agree": 1, "disagree": 0}, "mean_difference": 0.24, "mean_absolute_difference_as_percent_of_the_mean_size": 15.8, "mean_absolute_difference_in_changes_between_members_as_percent_of_their_mean_size": 22.2}, "RPBE against r²SCAN+rVV10": {"on_each_member's_sign": {"agree": 2, "disagree": 0}, "on_each_pair's_order": {"agree": 1, "disagree": 0}, "mean_difference": 0.53, "mean_absolute_difference_as_percent_of_the_mean_size": 35.0, "mean_absolute_difference_in_changes_between_members_as_percent_of_their_mean_size": 22.2}, "ωB97M-V on a cluster against r²SCAN+rVV10": {"on_each_member's_sign": {"agree": 2, "disagree": 0}, "on_each_pair's_order": {"agree": 1, "disagree": 0}, "mean_difference": 0.09, "mean_absolute_difference_as_percent_of_the_mean_size": 5.9, "mean_absolute_difference_in_changes_between_members_as_percent_of_their_mean_size": 22.2}}}, {"quantity": "the largest rise on the whole way from the reactants to the products, any desorption included, in eV", "methods_and_checks": ["Plane-wave PAW DFT on slabs in VASP 6.6.1, with no zero-point terms. A learned potential proposed the structures, r²SCAN+rVV10 converged them, and any other method is a single point on those. Where 17 saddles from the same search were set against experiments, mostly for small molecules on silicon and metals, r²SCAN+rVV10's energy from the gas was off by 0.38 eV on average (70% of their mean size), and too low in 16. Against seven measured activation energies of eliminations from silanes, halodisilanes and germanes in the gas, r²SCAN+rVV10 with zero-point terms was off by 0.18 eV on average (8%), and missed our mark on the changes between like reactions (0.28 eV off, or about 100% of their mean size). On those molecules ωB97M-V (7%) and CCSD(T) (5%) met our marks. The highest step of one atom's removal didn't predict the measured activation energies of eight whole etches of Si and SiO₂, and missed our mark. Three of those, all by halogens or their atoms, had a stage for which no path to a stable product was found, and the other five were off by 0.8 eV on average (about 80%). These checks, and any counts of repeated searches, are from calculations in our DFT code, another code. The quickest 26 of 28 steps that were searched afresh in both codes had the same sort of outcome, though in one a search found only a part of the path. Their r²SCAN+rVV10 barriers and other energies differed by a mean 0.018 eV (under 2%), and by at most 0.05 eV but for two reaction energies (0.13 and 0.28 eV), whose searches probably found different products. The other 2 weren't compared. RPBE has no dispersion term, so can put a state that dispersion binds, as it does a large adsorbed molecule, far too high. The methods' agreement is therefore also counted without it. A value “on a cluster” is a hybrid's on the slab, corrected to the named method on a cluster that is cut from it, and so isn't independent of that hybrid's."], "members": [{"member": "H₂O", "r²SCAN+rVV10": 1.56, "CCSD(T) on a cluster": 1.81, "HSE06-D3(BJ)": 1.64, "rev-vdW-DF2": 1.5, "RPBE": 2.26, "ωB97M-V on a cluster": 1.64}, {"member": "none", "r²SCAN+rVV10": 1.47, "CCSD(T) on a cluster": 1.7, "HSE06-D3(BJ)": 1.47, "rev-vdW-DF2": 1.41, "RPBE": 2.06, "ωB97M-V on a cluster": 1.57}], "agreement": {"margin": 0.03, "all methods but CCSD(T) on a cluster and RPBE and ωB97M-V on a cluster": {"on_each_member's_sign": {"agree": 2, "disagree": 0}, "on_each_pair's_order": {"agree": 1, "disagree": 0}}, "all methods": {"on_each_member's_sign": {"agree": 2, "disagree": 0}, "on_each_pair's_order": {"agree": 1, "disagree": 0}}, "HSE06-D3(BJ) against r²SCAN+rVV10": {"on_each_member's_sign": {"agree": 2, "disagree": 0}, "on_each_pair's_order": {"agree": 1, "disagree": 0}, "mean_difference": 0.04, "mean_absolute_difference_as_percent_of_the_mean_size": 2.6, "mean_absolute_difference_in_changes_between_members_as_percent_of_their_mean_size": 88.9}, "rev-vdW-DF2 against r²SCAN+rVV10": {"on_each_member's_sign": {"agree": 2, "disagree": 0}, "on_each_pair's_order": {"agree": 1, "disagree": 0}, "mean_difference": -0.06, "mean_absolute_difference_as_percent_of_the_mean_size": 4.0, "mean_absolute_difference_in_changes_between_members_as_percent_of_their_mean_size": 0.0}, "CCSD(T) on a cluster against r²SCAN+rVV10": {"on_each_member's_sign": {"agree": 2, "disagree": 0}, "on_each_pair's_order": {"agree": 1, "disagree": 0}, "mean_difference": 0.24, "mean_absolute_difference_as_percent_of_the_mean_size": 15.8, "mean_absolute_difference_in_changes_between_members_as_percent_of_their_mean_size": 22.2}, "RPBE against r²SCAN+rVV10": {"on_each_member's_sign": {"agree": 2, "disagree": 0}, "on_each_pair's_order": {"agree": 1, "disagree": 0}, "mean_difference": 0.645, "mean_absolute_difference_as_percent_of_the_mean_size": 42.6, "mean_absolute_difference_in_changes_between_members_as_percent_of_their_mean_size": 122.2}, "ωB97M-V on a cluster against r²SCAN+rVV10": {"on_each_member's_sign": {"agree": 2, "disagree": 0}, "on_each_pair's_order": {"agree": 1, "disagree": 0}, "mean_difference": 0.09, "mean_absolute_difference_as_percent_of_the_mean_size": 5.9, "mean_absolute_difference_in_changes_between_members_as_percent_of_their_mean_size": 22.2}}}, {"quantity": "the saddle's energy from the gas, in eV", "methods_and_checks": ["Plane-wave PAW DFT on slabs in VASP 6.6.1, with no zero-point terms. A learned potential proposed the structures, r²SCAN+rVV10 converged them, and any other method is a single point on those. Where 17 saddles from the same search were set against experiments, mostly for small molecules on silicon and metals, r²SCAN+rVV10's energy from the gas was off by 0.38 eV on average (70% of their mean size), and too low in 16. Against seven measured activation energies of eliminations from silanes, halodisilanes and germanes in the gas, r²SCAN+rVV10 with zero-point terms was off by 0.18 eV on average (8%), and missed our mark on the changes between like reactions (0.28 eV off, or about 100% of their mean size). On those molecules ωB97M-V (7%) and CCSD(T) (5%) met our marks. The highest step of one atom's removal didn't predict the measured activation energies of eight whole etches of Si and SiO₂, and missed our mark. Three of those, all by halogens or their atoms, had a stage for which no path to a stable product was found, and the other five were off by 0.8 eV on average (about 80%). These checks, and any counts of repeated searches, are from calculations in our DFT code, another code. The quickest 26 of 28 steps that were searched afresh in both codes had the same sort of outcome, though in one a search found only a part of the path. Their r²SCAN+rVV10 barriers and other energies differed by a mean 0.018 eV (under 2%), and by at most 0.05 eV but for two reaction energies (0.13 and 0.28 eV), whose searches probably found different products. The other 2 weren't compared. RPBE has no dispersion term, so can put a state that dispersion binds, as it does a large adsorbed molecule, far too high. The methods' agreement is therefore also counted without it. A value “on a cluster” is a hybrid's on the slab, corrected to the named method on a cluster that is cut from it, and so isn't independent of that hybrid's."], "members": [{"member": "H₂O", "r²SCAN+rVV10": 0.85, "CCSD(T) on a cluster": 1.26, "HSE06-D3(BJ)": 1.01, "rev-vdW-DF2": 0.87, "RPBE": 2.26, "ωB97M-V on a cluster": 1.05}, {"member": "none", "r²SCAN+rVV10": 1.26, "CCSD(T) on a cluster": 1.48, "HSE06-D3(BJ)": 1.24, "rev-vdW-DF2": 1.2, "RPBE": 2.06, "ωB97M-V on a cluster": 1.34}], "agreement": {"margin": 0.03, "all methods but CCSD(T) on a cluster and RPBE and ωB97M-V on a cluster": {"on_each_member's_sign": {"agree": 2, "disagree": 0}, "on_each_pair's_order": {"agree": 1, "disagree": 0}}, "all methods": {"on_each_member's_sign": {"agree": 2, "disagree": 0}, "on_each_pair's_order": {"agree": 0, "disagree": 1}}, "HSE06-D3(BJ) against r²SCAN+rVV10": {"on_each_member's_sign": {"agree": 2, "disagree": 0}, "on_each_pair's_order": {"agree": 1, "disagree": 0}, "mean_difference": 0.07, "mean_absolute_difference_as_percent_of_the_mean_size": 8.5, "mean_absolute_difference_in_changes_between_members_as_percent_of_their_mean_size": 43.9}, "rev-vdW-DF2 against r²SCAN+rVV10": {"on_each_member's_sign": {"agree": 2, "disagree": 0}, "on_each_pair's_order": {"agree": 1, "disagree": 0}, "mean_difference": -0.02, "mean_absolute_difference_as_percent_of_the_mean_size": 3.8, "mean_absolute_difference_in_changes_between_members_as_percent_of_their_mean_size": 19.5}, "CCSD(T) on a cluster against r²SCAN+rVV10": {"on_each_member's_sign": {"agree": 2, "disagree": 0}, "on_each_pair's_order": {"agree": 1, "disagree": 0}, "mean_difference": 0.315, "mean_absolute_difference_as_percent_of_the_mean_size": 29.9, "mean_absolute_difference_in_changes_between_members_as_percent_of_their_mean_size": 46.3}, "RPBE against r²SCAN+rVV10": {"on_each_member's_sign": {"agree": 2, "disagree": 0}, "on_each_pair's_order": {"agree": 0, "disagree": 1}, "mean_difference": 1.1, "mean_absolute_difference_as_percent_of_the_mean_size": 104.7, "mean_absolute_difference_in_changes_between_members_as_percent_of_their_mean_size": 148.8}, "ωB97M-V on a cluster against r²SCAN+rVV10": {"on_each_member's_sign": {"agree": 2, "disagree": 0}, "on_each_pair's_order": {"agree": 1, "disagree": 0}, "mean_difference": 0.14, "mean_absolute_difference_as_percent_of_the_mean_size": 13.3, "mean_absolute_difference_in_changes_between_members_as_percent_of_their_mean_size": 29.3}}}, {"quantity": "the adsorption energy, in eV", "methods_and_checks": ["Plane-wave PAW DFT on slabs in VASP 6.6.1, with no zero-point terms. A learned potential proposed the structures, r²SCAN+rVV10 converged them, and any other method is a single point on those. Where 17 saddles from the same search were set against experiments, mostly for small molecules on silicon and metals, r²SCAN+rVV10's energy from the gas was off by 0.38 eV on average (70% of their mean size), and too low in 16. Against seven measured activation energies of eliminations from silanes, halodisilanes and germanes in the gas, r²SCAN+rVV10 with zero-point terms was off by 0.18 eV on average (8%), and missed our mark on the changes between like reactions (0.28 eV off, or about 100% of their mean size). On those molecules ωB97M-V (7%) and CCSD(T) (5%) met our marks. The highest step of one atom's removal didn't predict the measured activation energies of eight whole etches of Si and SiO₂, and missed our mark. Three of those, all by halogens or their atoms, had a stage for which no path to a stable product was found, and the other five were off by 0.8 eV on average (about 80%). These checks, and any counts of repeated searches, are from calculations in our DFT code, another code. The quickest 26 of 28 steps that were searched afresh in both codes had the same sort of outcome, though in one a search found only a part of the path. Their r²SCAN+rVV10 barriers and other energies differed by a mean 0.018 eV (under 2%), and by at most 0.05 eV but for two reaction energies (0.13 and 0.28 eV), whose searches probably found different products. The other 2 weren't compared. RPBE has no dispersion term, so can put a state that dispersion binds, as it does a large adsorbed molecule, far too high. The methods' agreement is therefore also counted without it. A value “on a cluster” is a hybrid's on the slab, corrected to the named method on a cluster that is cut from it, and so isn't independent of that hybrid's."], "members": [{"member": "H₂O", "r²SCAN+rVV10": -0.71, "CCSD(T) on a cluster": -0.55, "HSE06-D3(BJ)": -0.62, "rev-vdW-DF2": -0.63, "RPBE": 0.19, "ωB97M-V on a cluster": -0.58}, {"member": "none", "r²SCAN+rVV10": -0.21, "CCSD(T) on a cluster": -0.22, "HSE06-D3(BJ)": -0.23, "rev-vdW-DF2": -0.21, "RPBE": 0.06, "ωB97M-V on a cluster": -0.22}], "agreement": {"margin": 0.03, "all methods but CCSD(T) on a cluster and RPBE and ωB97M-V on a cluster": {"on_each_member's_sign": {"agree": 2, "disagree": 0}, "on_each_pair's_order": {"agree": 1, "disagree": 0}}, "all methods": {"on_each_member's_sign": {"agree": 0, "disagree": 2}, "on_each_pair's_order": {"agree": 0, "disagree": 1}}, "HSE06-D3(BJ) against r²SCAN+rVV10": {"on_each_member's_sign": {"agree": 2, "disagree": 0}, "on_each_pair's_order": {"agree": 1, "disagree": 0}, "mean_difference": 0.035, "mean_absolute_difference_as_percent_of_the_mean_size": 12.0, "mean_absolute_difference_in_changes_between_members_as_percent_of_their_mean_size": 22.0}, "rev-vdW-DF2 against r²SCAN+rVV10": {"on_each_member's_sign": {"agree": 2, "disagree": 0}, "on_each_pair's_order": {"agree": 1, "disagree": 0}, "mean_difference": 0.04, "mean_absolute_difference_as_percent_of_the_mean_size": 8.7, "mean_absolute_difference_in_changes_between_members_as_percent_of_their_mean_size": 16.0}, "CCSD(T) on a cluster against r²SCAN+rVV10": {"on_each_member's_sign": {"agree": 2, "disagree": 0}, "on_each_pair's_order": {"agree": 1, "disagree": 0}, "mean_difference": 0.075, "mean_absolute_difference_as_percent_of_the_mean_size": 18.5, "mean_absolute_difference_in_changes_between_members_as_percent_of_their_mean_size": 34.0}, "RPBE against r²SCAN+rVV10": {"on_each_member's_sign": {"agree": 0, "disagree": 2}, "on_each_pair's_order": {"agree": 0, "disagree": 1}, "mean_difference": 0.585, "mean_absolute_difference_as_percent_of_the_mean_size": 127.2, "mean_absolute_difference_in_changes_between_members_as_percent_of_their_mean_size": 126.0}, "ωB97M-V on a cluster against r²SCAN+rVV10": {"on_each_member's_sign": {"agree": 2, "disagree": 0}, "on_each_pair's_order": {"agree": 1, "disagree": 0}, "mean_difference": 0.06, "mean_absolute_difference_as_percent_of_the_mean_size": 15.2, "mean_absolute_difference_in_changes_between_members_as_percent_of_their_mean_size": 28.0}}}, {"quantity": "the reaction energy, in eV", "methods_and_checks": ["Plane-wave PAW DFT on slabs in VASP 6.6.1, with no zero-point terms. A learned potential proposed the structures, r²SCAN+rVV10 converged them, and any other method is a single point on those. Where 17 saddles from the same search were set against experiments, mostly for small molecules on silicon and metals, r²SCAN+rVV10's energy from the gas was off by 0.38 eV on average (70% of their mean size), and too low in 16. Against seven measured activation energies of eliminations from silanes, halodisilanes and germanes in the gas, r²SCAN+rVV10 with zero-point terms was off by 0.18 eV on average (8%), and missed our mark on the changes between like reactions (0.28 eV off, or about 100% of their mean size). On those molecules ωB97M-V (7%) and CCSD(T) (5%) met our marks. The highest step of one atom's removal didn't predict the measured activation energies of eight whole etches of Si and SiO₂, and missed our mark. Three of those, all by halogens or their atoms, had a stage for which no path to a stable product was found, and the other five were off by 0.8 eV on average (about 80%). These checks, and any counts of repeated searches, are from calculations in our DFT code, another code. The quickest 26 of 28 steps that were searched afresh in both codes had the same sort of outcome, though in one a search found only a part of the path. Their r²SCAN+rVV10 barriers and other energies differed by a mean 0.018 eV (under 2%), and by at most 0.05 eV but for two reaction energies (0.13 and 0.28 eV), whose searches probably found different products. The other 2 weren't compared. RPBE has no dispersion term, so can put a state that dispersion binds, as it does a large adsorbed molecule, far too high. The methods' agreement is therefore also counted without it. A value “on a cluster” is a hybrid's on the slab, corrected to the named method on a cluster that is cut from it, and so isn't independent of that hybrid's. A relay comes back unchanged, so it can't change this energy. Any differences here only show which forms of the surface and the product each case's search found."], "members": [{"member": "H₂O", "r²SCAN+rVV10": 0.4, "CCSD(T) on a cluster": 0.55, "HSE06-D3(BJ)": 0.44, "rev-vdW-DF2": 0.35, "RPBE": -0.55, "ωB97M-V on a cluster": 0.49}, {"member": "none", "note": "It's to the lowest product found. The path's own is +0.47 eV in r²SCAN+rVV10.", "r²SCAN+rVV10": 0.4, "HSE06-D3(BJ)": 0.44, "rev-vdW-DF2": 0.35, "RPBE": -0.55}], "agreement": {"margin": 0.03, "all methods but CCSD(T) on a cluster and RPBE and ωB97M-V on a cluster": {"on_each_member's_sign": {"agree": 2, "disagree": 0}, "on_each_pair's_order": {"agree": 0, "disagree": 0, "too_close_to_tell": 1}}, "all methods": {"on_each_member's_sign": {"agree": 0, "disagree": 2}, "on_each_pair's_order": {"agree": 0, "disagree": 0, "too_close_to_tell": 1}}, "HSE06-D3(BJ) against r²SCAN+rVV10": {"on_each_member's_sign": {"agree": 2, "disagree": 0}, "on_each_pair's_order": {"agree": 0, "disagree": 0, "too_close_to_tell": 1}, "mean_difference": 0.04, "mean_absolute_difference_as_percent_of_the_mean_size": 10.0, "mean_absolute_difference_in_changes_between_members_as_percent_of_their_mean_size": null}, "rev-vdW-DF2 against r²SCAN+rVV10": {"on_each_member's_sign": {"agree": 2, "disagree": 0}, "on_each_pair's_order": {"agree": 0, "disagree": 0, "too_close_to_tell": 1}, "mean_difference": -0.05, "mean_absolute_difference_as_percent_of_the_mean_size": 12.5, "mean_absolute_difference_in_changes_between_members_as_percent_of_their_mean_size": null}, "RPBE against r²SCAN+rVV10": {"on_each_member's_sign": {"agree": 0, "disagree": 2}, "on_each_pair's_order": {"agree": 0, "disagree": 0, "too_close_to_tell": 1}, "mean_difference": -0.95, "mean_absolute_difference_as_percent_of_the_mean_size": 237.5, "mean_absolute_difference_in_changes_between_members_as_percent_of_their_mean_size": null}}}]}